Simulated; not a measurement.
{"formula": "MnFeCo6", "space_group": "Amm2", "property": "Bader charges", "method": {"name": "r²SCAN, with Bader's analysis of the density", "program": "our DFT code", "known_error": "In our tests on over 100 crystals, our DFT code's and VASP's mean charges of an element differed by 0.01 e in the median, and by about 0.3 e at most, in perchlorates, where our DFT code's match a calculation with all the electrons."}, "notes": ["Sites are numbered by element in the order of the structure's list, and are given only where an element's atoms differ by 0.05 e or more.", "A Bader charge is not an oxidation state: in a salt it's usually smaller, and in an alloy it also counts how the atoms share the space.", "Our own script averages the atoms' charges, and gives any maximum of the density on a bond between two like atoms of a non-metal or metalloid to those atoms.", "Electrons between the atoms, as in an electride, count as an atom's unless the density has a maximum there.", "The remaining notes are on the crystal's structure and ground state.", "r²SCAN puts the magnetic metals Cr, Fe and Co too low in energy beside many of their compounds, so one that has been made can seem unstable, most of all where that element is among its competing phases.", "r²SCAN can give a metal moments that are too large, or that the real one lacks, and can choose the wrong order."], "structure": {"cell": {"a": 4.004, "b": 5.676, "c": 7.995}, "sites": [["Mn", "2a", 0, 0, 0], ["Fe", "2b", 0.5, 0, 0.2492], ["Co", "2a", 0, 0, 0.5029], ["Co", "2b", 0.5, 0, 0.7514], ["Co", "4d", 0, 0.2493, 0.25], ["Co", "4e", 0.5, 0.2436, 0.5016]], "relaxed_in": "r²SCAN", "starting_structure": "a calculated one from the Alexandria database"}, "values": {"mean_charges_e": {"Mn": 0.46, "Fe": 0.25, "Co": -0.12}, "charges_of_unlike_sites_e": {"Co1": -0.02, "Co2": -0.03, "Co3": -0.16, "Co4": -0.17}, "mean_basin_volumes_Å3": {"Mn": 10.5, "Fe": 10.9, "Co": 11.6}}, "ground_state": {"method": "r²SCAN", "program": "our DFT code", "energy_above_hull_meV_per_atom": 10, "magnetic_order": "ferromagnetic"}, "run_times": {"this_property": ["Our DFT code, r²SCAN single point with Bader charges (8 atoms, 864 k-points, spin-polarised): 71 s on 16 vCPUs (AMD EPYC)."]}}